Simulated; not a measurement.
{"molecule": "WCl2(OH)", "what": "The cross section and rate for the ionisation of dichloro(hydroxo)tungsten by electrons, with its polarisability, in the gas", "formula": "HCl2OW", "ligands": {"OH": "hydroxo"}, "about": "Each species is calculated as one molecule in vacuum, in its lowest form found. Molecules are chosen to fill series, and some have never been made.", "series": ["The ions of MCl2(OH), in the gas", "The ions of WCl2X, in the gas", "The ions of WClₙ(OH), in the gas", "The ions of WCl₃₋ₙ(OH)ₙ, in the gas"], "method": {"structure": "The lowest form found of the neutral, a quartet, from starts that the learned potential OrbMol-v2 proposed. It was relaxed in ωB97X-D3(BJ), in PySCF.", "cross_section": "The binary-encounter-Bethe (BEB) model of Kim and Rudd (Phys. Rev. A 50, 3954), a formula with no fitted constant, on the binding and kinetic energies of Hartree–Fock orbitals from PySCF 2.15.1. Those are in def2-TZVP. The level with the largest share (93%) of the orbital that ωB97X-D3(BJ)'s ion lacks is moved to ωB97M-V's vertical ionisation energy, as is any that lies above that, and the others keep Hartree–Fock's energies, which are often too deep. The rates depend strongly on those levels, so they're rougher than the peak. It's the total over all the ions that a collision gives, but leaves out excitation followed by autoionisation. Orbitals of like energies are listed together. Atoms beyond Ne have that basis uncontracted, and SBKJC core potentials, after Huo and Kim (Chem. Phys. Lett. 319, 576). Ionisation from those cores is left out.", "on_G₀W₀'s_levels": "The same sum, on ωB97X-D3(BJ)'s orbitals in that basis, with their binding energies from PySCF's G₀W₀ (density-fitted, by analytic continuation), and with no level moved. Each estimates a band of the photoelectron spectrum, without spin–orbit coupling, though beyond about 20 eV a real band often breaks up into satellites. Levels that DFT puts deeper than 40 eV only keep DFT's energies, and are marked so. A level's make-up is Löwdin's, in the free atoms' orbitals. Each spin has levels of its own, which only roughly stand for the ion's multiplets.", "dipole_and_polarisability": "ωB97M-V without its VV10 term, in PySCF, with all electrons in x2c-TZVPPall and diffuse functions. The polarisability is the electronic part alone, from the dipole in small static fields."}, "checks_against_measurements": ["On 1 measured peak cross section of a transition metal's compound, BEB on Hartree–Fock's levels is off by 0.30 Å² (2.0%), but that is too few to judge. BEB on G₀W₀'s levels is off by 9.7%.", "The rates, and the cross sections away from the peak, aren't checked.", "On 23 measured first photoelectron bands of transition metals' compounds (mostly closed shells), G₀W₀ is off by a mean of 0.25 eV (2.6%) and at most 0.7 eV, which passes the limit of 5% that was set beforehand. Their deeper levels aren't checked.", "On 16 measured polarisabilities (of hydrides, halides, three metallocenes and OsO4), ωB97M-V is off by a mean of 0.31 Å³ (3.6%), which passes the limit of 6% that was set beforehand, as do its trends. It had no case like this one, so this counts as unchecked."], "vertical_ionisation_energy_eV": {"ωB97M-V": 8.31, "PBE0-D3(BJ)": 8.25, "r²SCAN-D4": 8.06, "B2GP-PLYP-D3(BJ)": 8.13, "CCSD(T)": 8.22}, "Hartree–Fock_orbitals_[binding_eV,kinetic_eV,electrons]": [[10.1, 42.5, 1, "moved to the ionisation energy"], [10.4, 49.2, 1], [11.0, 36.6, 1], [12.7, 24.8, 2], [12.9, 22.4, 2], [13.2, 23.6, 2], [13.6, 26.3, 1], [13.7, 36.4, 1], [13.9, 32.5, 1], [14.6, 28.0, 2], [15.0, 27.3, 1], [15.3, 43.5, 1], [15.3, 49.9, 1], [15.4, 56.5, 1], [15.9, 54.6, 1], [19.4, 52.7, 2], [29.4, 15.7, 4], [36.3, 74.5, 2], [51.2, 51.5, 1], [53.5, 49.8, 2], [57.3, 49.1, 3], [93.6, 37.0, 1], [96.8, 36.2, 1], [560.2, 794.4, 2]], "BEB_cross_section_Å²": {"10 eV": 0.147, "12 eV": 0.44, "15 eV": 1.6, "20 eV": 4.55, "30 eV": 8.45, "50 eV": 11.6, "70 eV": 12.3, "100 eV": 12.0, "200 eV": 9.62, "500 eV": 5.69, "1000 eV": 3.46}, "its_peak": {"eV": 75, "Å²": 12.3}, "BEB_rate_coefficient_for_Maxwellian_electrons_m³_per_s": {"kT = 2 eV": {"value": 3e-16, "with_the_methods'_highest_and_lowest_ionisation_energies": [3e-16, 3.3e-16]}, "kT = 3 eV": {"value": 2.4e-15, "with_the_methods'_highest_and_lowest_ionisation_energies": [2.4e-15, 2.5e-15]}, "kT = 5 eV": {"value": 1.6e-14, "with_the_methods'_highest_and_lowest_ionisation_energies": [1.6e-14, 1.6e-14]}, "kT = 10 eV": {"value": 8.5e-14, "with_the_methods'_highest_and_lowest_ionisation_energies": [8.5e-14, 8.6e-14]}}, "on_G₀W₀'s_levels": {"G₀W₀_levels_[binding_eV,kinetic_eV,electrons,make-up]": [[8.3, 44.2, 1, "66% W 5d, 32% Cl 3p"], [8.4, 50.2, 1, "75% W 5d"], [9.4, 35.4, 1, "72% W 5d, 25% W 6s"], [11.9, 27.6, 2, "90% Cl 3p"], [12.1, 22.8, 2, "92% Cl 3p"], [12.4, 25.3, 3, "87% Cl 3p"], [12.7, 38.9, 2, "60% Cl 3p, 37% O 2p"], [12.9, 25.9, 1, "68% Cl 3p, 31% W 5d"], [13.6, 51.6, 1, "63% O 2p"], [13.9, 30.4, 1, "67% Cl 3p"], [13.9, 41.4, 2, "42% O 2p, 32% Cl 3p"], [14.0, 36.3, 1, "51% Cl 3p, 22% O 2p"], [14.2, 45.6, 1, "50% O 2p, 29% Cl 3p"], [17.8, 54.4, 2, "69% O 2p"], [24.7, 15.8, 4, "90% Cl 3s"], [31.4, 75.2, 2, "74% O 2s"], [47.6, 50.9, 1, "100% W 5p", "DFT's"], [49.2, 49.8, 2, "98% W 5p", "DFT's"], [50.7, 49.6, 3, "98% W 5p", "DFT's"], [85.4, 37.2, 2, "99% W 5s", "DFT's"], [524.0, 793.9, 2, "100% O 1s", "DFT's"]], "BEB_cross_section_Å²": {"10 eV": 0.313, "12 eV": 0.782, "15 eV": 2.7, "20 eV": 6.12, "30 eV": 10.5, "50 eV": 13.8, "70 eV": 14.4, "100 eV": 13.9, "200 eV": 11.0, "500 eV": 6.42, "1000 eV": 3.88}, "its_peak": {"eV": 71, "Å²": 14.4}, "BEB_rate_coefficient_for_Maxwellian_electrons_m³_per_s": {"kT = 2 eV": 5.2e-16, "kT = 3 eV": 3.7e-15, "kT = 5 eV": 2.2e-14, "kT = 10 eV": 1.1e-13}, "agreement": "Its first level, at 8.29 eV, is 2% below ωB97M-V's vertical ionisation energy without its spin–orbit shift. Its peak is 17% above that on Hartree–Fock's levels, and its rate at kT = 3 eV is 54% above theirs."}, "in_ωB97M-V": {"dipole_moment_D": 2.05, "mean_polarisability_Å³": 11.0}, "atoms_in_ωB97X-D3(BJ)_Å": "W 0.000 0.000 0.000; Cl -1.509 1.459 -0.861; Cl 0.259 -0.366 2.224; O 1.127 -0.917 -1.191; H 1.978 -0.558 -1.469", "run_times": ["ωB97X-D3(BJ) relaxations of a neutral species, with its vibrations, and its single points in four functionals and with spin–orbit coupling, and its ions at that structure, its Hartree–Fock orbitals and its dipole in small fields, in PySCF (5 atoms): 1,441 s on 4 vCPUs (AMD EPYC).", "ωB97X-D3(BJ) single points of a neutral and its cation, with the neutral's Hartree–Fock orbitals and G0W0 levels, in PySCF (5 atoms): 45 s on 4 vCPUs (AMD EPYC)."]}